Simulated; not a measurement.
{"formula": "Ba2InUO6", "space_group": "I4/m", "property": "band gap", "method": {"name": "HSE06, without phonons or spin–orbit coupling", "program": "dft", "known_error": "We have no test on such magnets, and in our tests on four magnetic dioxides of actinides HSE06 missed the measured gap by 0.3 eV on average."}, "notes": ["Whether the gap is direct is judged in the zone of the magnetic cell, which is twice as large as the crystal's primitive cell and folds its bands.", "Spin–orbit coupling, which is left out, splits a partly filled f shell, and may change this gap markedly.", "The remaining notes are on the crystal's structure and ground state.", "The ground state's moments on uranium are the spins alone, without the orbital moments that spin–orbit coupling brings. The real moments on uranium, and their order, may be quite different, or they may vanish.", "r²SCAN+U can choose the wrong magnetic order, or give one to a crystal that really has none."], "values": {"band_gap_eV": 3.92, "gap_type": "indirect, but nearly direct", "least_direct_gap_eV": 3.93, "band_gap_with_spin_orbit_eV": null, "sizes_of_the_largest_moments_within_atomic_spheres_μB": {"U": 0.87}}, "structure": {"cell": {"a": 6.041, "c": 8.636}, "sites": [["Ba", "4d", 0, 0.5, 0.25], ["In", "2a", 0, 0, 0], ["U", "2b", 0, 0, 0.5], ["O", "4e", 0, 0, 0.2516], ["O", "8h", 0.2144, 0.2888, 0]], "relaxed_in": "r²SCAN+U (U = 1 eV on uranium)", "starting_structure": "a calculated one from the Alexandria database"}, "ground_state": {"method": "r²SCAN+U", "program": "dft", "energy_above_hull_meV_per_atom": 0, "band_gap_eV": 2.63, "band_gap_with_spin_orbit_eV": 2.45, "magnetic_order": "antiferromagnetic"}, "notes_on_the_results": {"notes": ["HSE06 with spin–orbit coupling isn't set up here for magnets. The change that the coupling makes in r²SCAN+U would leave a gap of 3.74 eV, but what it does to this partly filled shell there needn't hold in HSE06."]}, "run_times": {"this_property": ["HSE06 single point with band energies, 2 runs (20 atoms, 32 k-points, bands at 1 k-point, spin-polarised): 94 s to 3.1 min each on 16 vCPUs.", "PBEsol+U single point, 2 runs (20 atoms, 8 k-points, spin-polarised): 9 s each on 4 vCPUs (Intel Xeon).", "PBEsol+U search for the lowest filling of the orbitals (20 atoms, 8 k-points, spin-polarised, light settings): 10 s on 4 vCPUs (Intel Xeon).", "Together these used 76 vCPU-minutes."]}}